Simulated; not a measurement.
{"formula": "YHf4Zn5", "space_group": "P4/mmm", "property": "plasma frequency and Fermi velocity", "method": {"name": "r²SCAN", "program": "The DFT code and BoltzTraP2 26.3.1", "known_error": "In our tests on 28 metals, its plasma frequencies missed the measured ones by 13% in the median and were mostly too high, most of all in the magnets Fe and FeSn, at 1.7 and 2.6 times the measured."}, "notes": ["BoltzTraP2 interpolated the bands from 759 irreducible k-points. The sums over the Fermi surface are at 300 K, without spin–orbit coupling. The plasma frequency is Drude's, unscreened. All electrons are taken to have one mean free path λ, which isn't calculated. Correlations that make electrons heavier are left out."], "values": {"plasma_frequency_eV": 2.43, "rms_fermi_velocity_1e5_m_per_s": 3.39, "resistivity_times_mean_free_path_1e-16_ohm_m2": 31.1, "lowest_plasma_frequency_eV": 1.43, "highest_plasma_frequency_eV": 2.8, "resistivity_times_mean_free_path_along_best_axis_1e-16_ohm_m2": 23.4, "resistivity_times_mean_free_path_along_worst_axis_1e-16_ohm_m2": 90.5}, "structure": {"cell": {"a": 3.329, "c": 16.686}, "sites": [["Y", "1a", 0, 0, 0], ["Hf", "2g", 0, 0, 0.2097], ["Hf", "2g", 0, 0, 0.4034], ["Zn", "1d", 0.5, 0.5, 0.5], ["Zn", "2h", 0.5, 0.5, 0.1168], ["Zn", "2h", 0.5, 0.5, 0.307]], "relaxed_in": "r²SCAN", "starting_structure": "a calculated one from the Alexandria database"}, "ground_state": {"method": "r²SCAN", "program": "dft", "energy_above_hull_meV_per_atom": 47, "magnetic_order": "none"}, "notes_on_the_results": {"notes": ["The plasma frequency is 2.80 eV in the ab plane and 1.43 along c, with a root mean square of 2.43. On their own k-mesh, these sums have 0.36 states per eV and atom at the Fermi level.", "The resistivity times λ is 23.4 × 10⁻¹⁶ Ω m² in the ab plane and 90.5 along c, with a harmonic mean of 31.1."]}, "run_times": {"this_property": ["r²SCAN single point with band energies (10 atoms, 288 k-points, bands at 56 k-points): 18 s on 4 vCPUs (AMD EPYC).", "r²SCAN single point with band energies, 6 runs (10 atoms, 288 k-points): from 11 s (bands at 128 k-points) to 25 s (bands at 759 k-points) on 16 vCPUs (AMD EPYC), summing to 1.9 min.", "BoltzTraP2, band interpolation and Boltzmann transport, 4 runs (10 atoms, 6 bands): from 2 s (56 irreducible k-points) to 6 s (759 irreducible k-points) on 4 vCPUs (AMD EPYC), summing to 13 s.", "Together these used 33 vCPU-minutes."]}}